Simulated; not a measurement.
{"formula": "RbBaCl3", "space_group": "R3c", "property": "band gap", "method": {"name": "HSE06, without phonons or spin–orbit coupling, but for the values that name the coupling", "program": "dft"}, "structure": {"cell": {"a": 8.094, "c": 19.998}, "sites": [["Rb", "6a", 0, 0, 0], ["Ba", "6a", 0, 0, 0.2205], ["Cl", "18b", 0.0645, 0.3641, 0.287]], "relaxed_in": "r²SCAN+rVV10", "starting_structure": "a calculated one from the Alexandria database"}, "values": {"band_gap_eV": 6.51, "gap_type": "direct", "valence_top_at": "Γ", "conduction_bottom_at": "Γ", "least_direct_gap_eV": 6.51, "band_gap_with_spin_orbit_eV": 6.48}, "ground_state": {"method": "r²SCAN+rVV10", "program": "dft", "energy_above_hull_meV_per_atom": 88, "band_gap_eV": 5.69, "magnetic_order": "none"}, "notes_on_the_results": {"notes": ["The gap with spin–orbit coupling is HSE06's, less the 0.03 eV that the coupling takes from the gap in r²SCAN on this structure."], "on_the_method": {"known_error": "In our tests on 19 halides to which it gave over 6 eV, HSE06 was 2 eV narrower than the measured gap on average."}}, "run_times": {"this_property": ["HSE06 single point with band energies (10 atoms, 16 k-points, bands at 4 k-points): 17 s on 16 vCPUs (Intel Xeon).", "r²SCAN single point, 2 runs (10 atoms): 8 s (3×3×3 k-mesh) and 11 s (5×5×5 k-mesh) on 4 vCPUs (Intel Xeon).", "r²SCAN single point with band energies, 2 runs (10 atoms, 3×3×3 k-mesh): 14 s (bands at 11 k-points) and 21 s (bands at 35 k-points) on 4 vCPUs (Intel Xeon).", "r²SCAN+SOC single point with band energies (10 atoms, 3×3×3 k-mesh, with a search for the band edges over many further k-points): 27 s on 16 vCPUs (Intel Xeon).", "Together these used 15 vCPU-minutes.", "Of these, the runs added for a study of the band edges with spin–orbit coupling (methods run: r²SCAN, r²SCAN+SOC) used 11 vCPU-minutes.", "A calculation may also rest on runs that weren't added for it."]}}